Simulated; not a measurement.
{"formula": "La4Sn2O", "space_group": "I4/mmm", "property": "phonon-limited electrical resistivity", "method": {"name": "An attempt at harmonic phonons and their coupling to the electrons by linear response in r²SCAN, without spin–orbit coupling", "program": "dft", "known_error": "In our tests, several metals that have been made had an imaginary phonon in PBEsol, and of the 48 that didn't, three had one in r²SCAN."}, "notes": ["The run wasn't on the structure given, but on the one to which it relaxes again in r²SCAN without moments.", "The remaining notes are on the crystal's structure and ground state.", "r²SCAN can give a metal moments that are too large, or that the real one lacks, and can choose the wrong order."], "structure": {"cell": {"a": 4.851, "c": 17.877}, "sites": [["La", "4c", 0, 0.5, 0], ["La", "4e", 0, 0, 0.1767], ["Sn", "4e", 0, 0, 0.3624], ["O", "2a", 0, 0, 0]], "relaxed_in": "r²SCAN", "starting_structure": "a calculated one from the Alexandria database"}, "values": {"resistivity_300K_microohm_cm": null}, "ground_state": {"method": "r²SCAN", "program": "dft", "energy_above_hull_meV_per_atom": 34, "magnetic_order": "ferromagnetic"}, "notes_on_the_results": {"notes": ["No value is given. The ground state has moments, which a run in PBEsol didn't keep, and this calculation is of the crystal without them.", "In r²SCAN it has an imaginary harmonic phonon, of 4.0i meV at q = (0.33, 0, 1) in the reciprocal axes of the cell that is given. The crystal may distort, or be held by its atoms' own motion, or the functional may be wrong. A mode this small can also come from too few k-points. In that phonon, O has 86% of the atoms' mean square displacement. That displacement is 96% along c. Of the mean square motion between O and its nearest neighbours (La), nearly all is across the bonds."]}, "run_times": {"this_property": ["r²SCAN single point, 2 runs (7 atoms): 5 s (75 k-points) and 14 s (392 k-points) on 4 vCPUs (AMD EPYC).", "r²SCAN relaxation (7 atoms, 243 k-points, 6 steps): 18 s on 4 vCPUs (AMD EPYC).", "r²SCAN DFPT electron–phonon coupling with its ground state, Boltzmann resistivity and Eliashberg equations, stopped early after an imaginary phonon (7 atoms, 72 k-points, 9-point q-mesh): 80 s on 16 vCPUs (AMD EPYC).", "Together these used 24 vCPU-minutes."]}}